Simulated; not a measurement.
{"formula": "YMnIrGe2", "space_group": "I-4m2", "property": "magnetic ground state among collinear orders", "method": {"name": "r²SCAN", "program": "dft", "known_error": "On metals of V to Ni other than oxides and halides in our tests, it told rightly whether a magnet has a net moment or is an antiferromagnet in 82 of 96, made strong magnets' net moments 14% too large on average, and gave moments to 13 of 22 that have no magnetic order. Its competing phases and elements may have used any of our builds. Put on one zero, their energies agreed within 0.13 meV per atom in nine of ten, but about one magnetic run in fifty ended in another state."}, "notes": ["The moments are spins alone, and a site's is that within a sphere whose radius is about 0.4 of its atom's shortest bond.", "The values with spin–orbit coupling rest on a further run, with no atom moved and the spins started along c. All the others leave it out.", "Plain r²SCAN's moments in the antiferromagnetic metals that we tested were about right where the measured ones are large, but 1 to 2 μB too high where those are about 2 μB or less. Plain r²SCAN also gives moments, small or large, to many metals that have no magnetic order."], "caution": "Some of these results are doubtful; see the notes after them.", "structure": {"cell": {"a": 4.023, "c": 10.803}, "sites": [["Y", "2a", 0, 0, 0], ["Mn", "2c", 0, 0.5, 0.25], ["Ir", "2d", 0, 0.5, 0.75], ["Ge", "4e", 0, 0, 0.3855]], "relaxed_in": "r²SCAN", "starting_structure": "a calculated one from the Alexandria database"}, "values": {"magnetic_order": "antiferromagnetic", "kind_of_order_is_decided_in_this_method": true, "net_moment_μB_per_formula_unit": 0.0, "site_moments_μB": {"Mn": [3.51, -3.51], "Ge": [0.04, -0.04, 0.0]}, "with_spin_orbit": {"sizes_of_spin_moments_μB": {"Mn": 3.5}}, "without_it_on_the_same_k_points": {"sizes_of_spin_moments_μB": {"Mn": 3.51}}, "list_of_orders": [{"order": "the ground state's order (spins opposed in half of the Mn–Mn pairs at 4.05 Å and half at 6.06 Å)", "energy_meV_per_magnetic_atom": -116}, {"order": "parallel spins", "energy_meV_per_magnetic_atom": 0}, {"order": "spins opposed in none of the Mn–Mn pairs at 4.05 Å and all at 6.06 Å", "energy_meV_per_magnetic_atom": 24}, {"order": "spins opposed in all of the Mn–Mn pairs at 4.05 Å and half at 6.06 Å", "energy_meV_per_magnetic_atom": 68}]}, "ground_state": {"method": "r²SCAN", "program": "dft", "energy_above_hull_meV_per_atom": 0}, "notes_on_the_results": {"notes": ["By their coarse meshes of k-points, the list's energies can be several meV off.", "Spins are opposed in half of the Mn–Mn pairs at 4.02 Å and in all at 5.69 Å. The spins form alternating (101) layers, 3.8 Å apart.", "This is the lowest state found from four collinear starts. The list's distances and energies, per Mn, are from rougher runs with fewer k-points, on the structure relaxed from parallel spins. With the two compared states relaxed and with the full k-points, this state lies 125 meV per Mn below parallel spins.", "In its magnetic order, a distortion shifts atoms by up to 0.01 Å, which is averaged out in the structure that is given."]}}